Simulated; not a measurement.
{"formula": "Fe4IrGa", "space_group": "P4/mmm", "property": "optical response and colour of a metal", "method": {"name": "r²SCAN", "program": "dft", "known_error": "In our tests on 21 metals, its reflectance near 633 nm missed the measured one by 4 percentage points in the median, but by 19 to 28 in copper, TiN and AuAl₂, and in an earlier test by 38 in VN."}, "notes": ["The spectrum is that of independent particles, without local fields or spin–orbit coupling. The free electrons' damping isn't calculated, but taken as 0.1 eV. The transitions between bands are smeared by 0.1 eV, and their lifetimes, which would smooth peaks and dips, are left out.", "A reflectance is a flat surface's at normal incidence, and the colour is that of its mirror reflection in daylight. They and ε are means over polarisations. The film is free-standing and has that mean ε, and the sunlight is AM1.5G. The sphere is far smaller than the wavelength, and a value for a range is a mean over photon energy.", "These are the figures of the magnetic order that is given, and can change much with that order. The plasma energy and colour can be far off if the moments are false.", "The lowest plasmon is taken as the first energy at which ε₁ rises through zero with an ε₂ under 2, or under 5 if that zero is sharp. The strongest peak of energy loss can lie far higher. Over 8 eV ε₁ often grazes zero, so the plasmon can be many eV wide, and another zero could have counted. Its energy hasn't been tested against measurement.", "The remaining notes are on the crystal's structure and ground state.", "r²SCAN puts the magnetic metals Cr, Fe and Co too low in energy beside many of their compounds, so one that has been made can seem unstable, most of all where that element is among its competing phases.", "The magnetic orders were compared without spin–orbit coupling, which is strong on Ir, and can change which is lowest.", "r²SCAN can give a metal moments that are too large, or that the real one lacks, and can choose the wrong order."], "structure": {"cell": {"a": 3.013, "c": 8.319}, "sites": [["Fe", "2g", 0, 0, 0.3374], ["Fe", "2h", 0.5, 0.5, 0.1787], ["Ir", "1a", 0, 0, 0], ["Ga", "1d", 0.5, 0.5, 0.5]], "relaxed_in": "r²SCAN", "starting_structure": "a calculated one from the Alexandria database"}, "values": {"unscreened_plasma_energy_of_free_electrons_eV": 4.81, "least_unscreened_plasma_energy_over_polarisations_eV": 4.24, "polarisation_of_plasmon_and_onset": "across c", "lowest_plasmon_eV": 15.99, "interband_onset_eV": null, "reflectance_percent": {"450 nm": 55, "550 nm": 55, "633 nm": 57, "650 nm": 57}, "permittivity_at_633_nm": {"ε1": -1.1, "ε2": 24}, "interband_ε2": {"0.5 eV": 63, "0.75 eV": 35, "1 eV": 34, "1.25 eV": 32, "1.5 eV": 28, "2 eV": 23, "3 eV": 16, "5 eV": 7.0}, "plasmonic_quality_−ε1/ε2_at_633_nm": 0.05, "colour_CIELAB": {"L*": 79, "a*": 2, "b*": 1, "C*": 2}, "sunlight_absorbed_by_an_opaque_piece_percent": 39, "daylight_through_a_10_nm_film_percent": 21, "width_of_hyperbolic_range_eV": 0.0, "absorption_of_a_small_sphere_in_water_um2_per_um3": {"400 to 700 nm": 13, "700 to 1350 nm": 4.7}, "mean_interband_ε2_from_800_to_2500_nm": 35}, "ground_state": {"method": "r²SCAN", "program": "dft", "energy_above_hull_meV_per_atom": 79, "magnetic_order": "ferromagnetic"}, "notes_on_the_results": {"notes": ["The free electrons' plasma energy is 4.81 eV (5.1 across c and 4.2 along c). The plasmon is given for light polarised across c, where the crystal conducts best. That polarisation's ε₁ first rises through zero at 1.48 eV, but with an ε₂ of 28 that is too damped to count as a plasmon. The lowest zero that is sharp, or has little loss, is the plasmon at 15.99 eV.", "For light polarised across c, the ε₂ of the transitions between bands is already over 1 at 0.3 eV, the lowest energy that is looked at, so no onset is given. A clear window, in which it stays under 1 just above the plasmon, is looked for only where the plasmon lies under 5 eV.", "At 633 nm, by axis, ε is −2.8 + 24i across c and 2.2 + 23i along c. Depending on the polarisation, it reflects 59% across c and 54% along c, a contrast of 4 points by the unrounded values.", "The absorption of a small sphere of it in water has no strong, clear peak between 0.5 and 5 eV, but rises to 72 μm² per μm³ by 5 eV. The sphere's plasmon needs ε₁ near −3.5 and a small ε₂.", "From 1.79 eV to 2.18 eV, ε₁ is negative for one polarisation and positive for another, and that is the widest of several such stretches. But to count as hyperbolic it has to be larger in size than ε₂ in both, and no such range is 0.05 eV wide. Within that stretch it comes nearest at 1.92 eV, where ε is −2.8 + 25i across c and 2.2 + 22i along c."]}, "run_times": {"this_property": ["r²SCAN single point with independent-particle optics (6 atoms, 1,152 k-points, 105 bands, k·p interpolation between the k-points, spin-polarised): 4.7 min on 4 vCPUs (Intel Xeon)."]}}